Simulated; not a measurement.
{"step": "Ru(hfac)2(CO)2* → Ru(hfac)(CO)2* + hfac*", "covered_by": "NH*, 6 in the cell, or 3.8 a nm²", "abbreviations": {"hfac": "hexafluoroacetylacetonate, C5HO2F6"}, "face": "Ru(0001)", "about": "Part of a network of reactions for the thermal atomic layer deposition of Ru on itself. The slab was cut from the crystal at rev-vdW-DF2's lattice (a = 2.711, c = 4.276 Å), and is 6.4 Å thick, with its lowest 50% of atoms held. In rev-vdW-DF2's tests of this slab with Cl, CO and an adatom, a finer k-mesh than the energies' moved an energy of adsorption by up to 0.01 eV (0.5%), a wider cell (where the site was the same) by 0.01 eV (0.6%), and more held layers by 0.07 eV (3.3%), where the percentages are of those energies' mean size.", "method": "Plane-wave PAW DFT in our DFT code. rev-vdW-DF2 made the structures and vibrations, from starts that learned potentials proposed, and r²SCAN+rVV10, optB88-vdW and RPBE are single points on those structures. optB88-vdW is close kin to rev-vdW-DF2, so their agreement shows little. RPBE has no dispersion, so it binds large fragments too weakly, to the slab and to each other. A star marks what is adsorbed. Energies are electronic, with no zero-point energy unless they say so. PET-MAD ran with D3 dispersion. The slab is Ru100, with its lowest 50 atoms held, in a cell of 1.59 nm² by 27.5 Å, with a dipole correction. Its k-mesh is 2×2 shifted for structures and 3×3 shifted for energies, which are extrapolated from a Gaussian smearing of 0.2 eV. Each energy had a search for lower electronic states. rev-vdW-DF2's also tested for a magnet, and the other methods have spin only where it found one. In a bond or a structure the slab's atoms are marked (s) and the layer's (l), and z is from the slab's highest atom under the layer alone. Atoms count as bonded within 1.22 times the sum of their covalent radii plus 0.1 Å, and hollows of different stacking aren't told apart. Wavenumbers are with the slab held still, so by the reduced mass the stretch of a bond to one of its atoms is too low, by up to about half where that atom is much the lighter. The layer is held still too, so the stretch of a heavy atom's bond to one of its light atoms can be several times too low. The layer's copies are spectators, and whatever the equation names is added to them. Every structure has that same count, which stay whole on the slab but are arranged anew, and its energy is taken against the layer alone, as its own search arranged it, which needn't be the lowest way. What is added can squeeze the spectators into the rest of a small cell, which can cost more than on a wide face at this coverage. Only a metal atom that is added, bare or in a complex, may bond to spectators, and not if one of its ligands is their like. Any other bond to one counts as another species, and so as another step. Whether such a layer would form, or last at a process's temperature, isn't tested here. Each reactant and product is at its lowest found, in a cell of its own with the whole layer. But Ru(hfac)2(CO)2* was sought by landing the free molecule, so a lower form may lie behind a barrier. A path may pass through such a form, and the values still count from the given one.", "the_layer_alone_in_rev-vdW-DF2": {"copies_by_their_bonds": {"N to 3 Ru": 6}}, "search": "The learned potential PET-MAD began 32 scans, tried tops in 128 further arrangements of the spectators, and refined the lowest. A further search put DFT's top on the clean face among the spectators. DFT tried only the lowest few paths, and a lower one may exist. Moves between sites, of the spectators too, are taken to be faster than the step.", "known_errors": ["Against 15 barriers of small molecules on Ru, Rh, Ir and NiAl, derived from measurements (three are those of functionals that match molecular beams, one of them RPBE), the mean absolute error was 0.41 eV (46% of the mean size) in rev-vdW-DF2, 0.50 (55%) in r²SCAN+rVV10, 0.35 (39%) in optB88-vdW and 0.16 (18%) in RPBE. On average rev-vdW-DF2 put the 7 from the gas 0.56 eV (77%) too low, the 5 splittings on the surface 0.29 eV (31%) too low and the 3 recombinations 0.28 eV (22%) too high. In rev-vdW-DF2, 29 differences between them of over 0.2 eV (0.87 on average) were 58% off, and 86% had the right sign. So rev-vdW-DF2 missed our pass mark (0.2 eV and 25%, with differences under 50% off and 85% right in sign). RPBE met it. Trends between faces are barely tested. No measured case had a halogen, a precursor or a large ligand, or was on Mo or a silicide.", "In all 26 whole reactions that were checked against tabulated enthalpies (of metal halides, carbonyls and RuO₄), all four methods put the way from the gaseous precursor to the film too far uphill, by a mean 1.6 to 1.9 eV a molecule (47% to 57% of the mean size). Their spread doesn't show this error, and how it's shared among the steps is unknown.", "That check is of clean faces. Among spectators only two values were checked, water's binding among O on Ru and CO's barrier to burning among O on Rh (with 0.44 of a layer, against the measured 0.5), and the mean absolute error was 0.18 eV (20% of the mean size) in rev-vdW-DF2, 0.33 (37%) in r²SCAN+rVV10, 0.18 (21%) in optB88-vdW and 0.27 (30%) in RPBE. These are too few for a pass.", "A lower arrangement may exist. A fragment that is no step's reactant has seldom had such a start.", "Of 161 random states and tops on covered faces, a search twice as long from another seed found one lower by over 0.1 eV for 29 (18%), by 1.12 eV at most, and only a higher one for 25. It found one for 1 of the 2 that had none.", "In 14 random cases with no spin in the narrower cells, VASP's r²SCAN+rVV10 gave the saddles' heights over their two ends within 0.008 eV of this program's on average (1.0% of their mean size), and 0.04 eV at worst."], "outcome": "The top is a saddle that was converged on DFT's forces, with a negative curvature along its mode. DFT relaxations from its two sides gave the structures before and after it. Those could stop at 0.05 eV/Å, so either may be a shelf and no true minimum. It's the highest point of a path of several stages, not all of which DFT followed.", "top_above_the_reactants_eV": {"covered": {"r²SCAN+rVV10": 0.77, "optB88-vdW": 0.73, "RPBE": 0.72}}, "top_above_the_free_molecule_eV": {"covered": {"r²SCAN+rVV10": -2.9, "optB88-vdW": -2.19, "RPBE": 1.71, "signs": "differ, but only by RPBE's"}}, "rates": {"about": "By transition-state theory, at kT/h over the highest in free energy of the top and the two sides, with no tunnelling, diffusion or count of equivalent paths. Where two fragments meet, a constant is per site, and is to be multiplied by both coverages. The adsorbate's atoms vibrate harmonically on a rigid slab, with imaginary modes and those under 50 cm⁻¹ raised to that, which understates the entropy of what is loosely bound. They leave out the layer's own vibrations and the entropy of its arrangements. The products apart have no energy here, so no rise to them is counted.", "°C": [200, 300, 400], "forward": {"rev-vdW-DF2_zero_point_change_to_the_top_eV": -0.07, "rev-vdW-DF2_prefactor_over_the_top_at_300_°C_per_s": "4.4e+13", "log10_rate_constant_per_s": {"rev-vdW-DF2": [7.1, 8.3, 9.2], "r²SCAN+rVV10": [6.1, 7.5, 8.5], "optB88-vdW": [6.5, 7.9, 8.8], "RPBE": [6.6, 7.9, 8.8], "range": [1.0, 0.8, 0.7], "range_without_RPBE": [1.0, 0.8, 0.7]}}, "from_the_gas": {"about": "Of an ideal gas that is trapped at every collision, and then either leaves or takes this step, on 15 sites a nm². It assumes a free way to where the path begins, which may be a ready hole in the layer, so the real chance may be orders of magnitude lower.", "collisions_per_site_and_s_at_10_Pa": [3400.0, 3100.0, 2800.0], "log10_chance_per_collision_if_the_way_in_is_free": {"rev-vdW-DF2": [0.0, 0.0, 0.0], "r²SCAN+rVV10": [0.0, 0.0, 0.0], "optB88-vdW": [0.0, 0.0, 0.0], "RPBE": [-24.5, -21.4, -19.2], "range": [24.5, 21.4, 19.2], "range_without_RPBE": [0.0, 0.0, 0.0]}}}, "in_rev-vdW-DF2": {"apart": {"Ru(hfac)2(CO)2*": "Ru to 2 Ru; C to 3 Ru; O to 1 Ru (×3); C to 1 Ru (×3)"}, "along_the_path": {"before": {"eV_against_the_top_on_the_structures_mesh": -0.62, "parting_Ru1–O25_Å": 2.19, "bonded": "Ru to 2 Ru; C to 3 Ru; O to 1 Ru (×3); C to 1 Ru (×3)"}, "top": {"eV_against_the_top_on_the_structures_mesh": 0.0, "parting_Ru1–O25_Å": 2.31, "bonded": "Ru to 3 Ru; C to 3 Ru; O to 1 Ru (×2); C to 1 Ru (×3); O to 2 Ru"}, "after": {"eV_against_the_top_on_the_structures_mesh": -0.52, "parting_Ru1–O25_Å": 2.77, "bonded": "Ru to 3 Ru; C to 2 Ru; O to 1 Ru (×3); C to 1 Ru (×4); O to 2 Ru"}}, "at_the_top": {"bonds_to_the_slab_Å": {"Ru1–Ru(s)": [2.75, 2.87, 3.0], "C2–Ru(s)": [2.07, 2.28, 2.28], "O3–Ru(s)": [2.18], "O20–Ru(s)": [2.1], "C21–Ru(s)": [2.21], "C22–Ru(s)": [2.25], "O25–Ru(s)": [2.16, 2.37]}, "own_bonds_Å": {"Ru1–C2": 1.98, "C2–O3": 1.25, "Ru1–C4": 1.85, "C4–O5": 1.16, "Ru1–O6": 2.21, "O6–C7": 1.27, "C7–C8": 1.39, "C8–C10": 1.4, "Ru1–O11": 2.14, "C10–O11": 1.27, "C10–C12": 1.54, "C12–F13": 1.35, "C12–F14": 1.35, "C12–F15": 1.35, "C7–C16": 1.54, "C16–F17": 1.36, "C16–F18": 1.34, "C16–F19": 1.36, "O20–C21": 1.35, "C21–C22": 1.45, "C22–C24": 1.48, "Ru1–O25": 2.31, "C24–O25": 1.41, "C24–C26": 1.53, "C26–F27": 1.36, "C26–F28": 1.36, "C26–F29": 1.36, "C21–C30": 1.53, "C30–F31": 1.34, "C30–F32": 1.39, "C30–F33": 1.36}, "bader_charge_e": -2.04, "bader_charges_e": {"Ru1": 0.97, "C2": 0.44, "O3": -1.06, "C4": 0.93, "O5": -1.12, "O6": -1.08, "C7": 0.81, "C8": -0.01, "C10": 0.82, "O11": -1.06, "C12": 1.76, "F13": -0.62, "F14": -0.62, "F15": -0.63, "C16": 1.73, "F17": -0.62, "F18": -0.63, "F19": -0.62, "O20": -1.01, "C21": 0.55, "C22": -0.12, "C24": 0.41, "O25": -1.0, "C26": 1.71, "F27": -0.62, "F28": -0.65, "F29": -0.64, "C30": 1.7, "F31": -0.62, "F32": -0.63, "F33": -0.64}, "work_function_eV": {"the_layer_alone": 4.18, "with_it": 4.99}, "wavenumbers_cm-1": "86i 19 22 32 35 46 50 54 62 65 70 74 82 87 91 96 103 112 116 122 132 157 170 177 190 196 218 236 244 247 248 264 300 306 313 326 335 356 361 369 376 388 398 414 442 449 456 463 470 487 489 503 507 510 544 556 562 566 572 612 630 644 673 694 712 720 738 753 770 786 800 871 929 937 967 1010 1034 1043 1066 1075 1090 1095 1117 1124 1149 1156 1165 1194 1200 1262 1269 1389 1398 1434 1512 1555 1924 3050 3161", "to_the_nearest_spectators_Å": ["F33–H(l) 2.57", "F19–H(l) 2.60", "C2–N(l) 2.67"]}}, "notes": ["On the clean face, the saddle's mode hardly changes the reacting Ru–O distance, so it's mainly another motion, such as a turn, a slide or an approach to the slab.", "The two faces' tops are bound in unlike ways, so their difference includes a change of path.", "In RPBE the reactant lies above the free molecule at this structure, so barriers and rates from that state mean little there."], "doubts": ["The barrier to getting through the layer from the gas has no estimate here, and may be what limits this step."], "run_times": ["a search for a fragment's layers with the learned potential PET-MAD (162 atoms): 2,599 s on 16 vCPUs (AMD EPYC).", "anneals by molecular dynamics, and relaxations with a learned potential, and not DFT (112 atoms): 93 s on one shared H100.", "relaxations with a learned potential, and not DFT (112 atoms): 1 s on one shared H100.", "rev-vdW-DF2 relaxation of a slab in our DFT code, 4 runs (112 atoms): 84 to 139 s each on 16 vCPUs (AMD EPYC).", "rev-vdW-DF2 single point on a slab in our DFT code, with a search for lower electronic states, 3 runs (112 atoms): 53 to 820 s each on 16 vCPUs (AMD EPYC).", "a search for a fragment's poses with the learned potential PET-MAD (133 atoms): 2,227 s on 16 vCPUs (AMD EPYC).", "a search for a step's saddles with the learned potential PET-MAD, 3 runs (133 to 145 atoms): 1,067 to 8,297 s each on 16 vCPUs (AMD EPYC, Intel Xeon).", "a search for a fragment's poses among spectators with the learned potential PET-MAD (145 atoms): 1,910 s on 16 vCPUs (AMD EPYC).", "rev-vdW-DF2 search for a saddle and its ends in our DFT code, with the learned potential PET-MAD choosing the steps (145 atoms): 4,750 s on 16 vCPUs (AMD EPYC).", "r²SCAN+rVV10 single point on a slab in our DFT code, with a search for lower electronic states, 2 runs (112 to 145 atoms): 317 to 462 s each on 16 vCPUs (AMD EPYC).", "optB88-vdW single point on a slab in our DFT code, with a search for lower electronic states, 2 runs (112 to 145 atoms): 142 to 299 s each on 16 vCPUs (AMD EPYC, Intel Xeon).", "RPBE single point on a slab in our DFT code, with a search for lower electronic states, 2 runs (112 to 145 atoms): 80 to 170 s each on 16 vCPUs (AMD EPYC).", "a run of our DFT code that needed more memory (145 atoms): 435 s on 16 vCPUs (AMD EPYC).", "rev-vdW-DF2 single point on a slab in our DFT code, with a search for lower electronic states (145 atoms): 726 s on 32 vCPUs (AMD EPYC).", "rev-vdW-DF2 force constants of an adsorbate by finite differences in our DFT code, 6 runs (145 atoms): 1,682 to 3,983 s each on 16 vCPUs (AMD EPYC, Intel Xeon)."]}